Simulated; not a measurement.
{"material": "amorphous Al₀.₉Hf₀.₁O₁.₅₅ on 4H-SiC", "family": "amorphous insulators on GaN and silicon carbide", "design": {"channel": "4H-SiC", "host": "Al", "guest": "Hf", "share": 0.1, "nitrogen": 0}, "what": "one cell of amorphous Al₀.₉Hf₀.₁O₁.₅₅", "formula": "Al42Hf5O73", "method": "Quenched from the melt with the learned potential PET-MAD, which also gave the vibrations, and relaxed with its cell in r²SCAN (our DFT code). The gap with vibrations is from one snapshot, so its difference from the gap at rest is noisy. A gap is at Γ. It passes over one filled level for every 20 anions, and up to as many empty ones that are spread over fewer than ten atoms. Our DFT code is version 0.2.0, and VASP is version 6.6.1, in our patched build r10. PET-MAD gives forces in two ways, as the gradient of its energy and by a quicker direct prediction, which needn't agree with it. This cell was quenched with the gradient, and the glasses in the method's own check against measurements with the direct forces. The optical permittivity is from r²SCAN in VASP.", "check_against_measurements": {"summary": "Barriers for holes were compared with 18 photoemission values from three groups, mostly of simple oxides on GaN. A change of insulator within one group's values was 0.63 eV off, against 1.03 eV for predicting no change, but among the metal oxides alone it was hardly better than predicting no change. Barriers for electrons failed the same check (1.6 eV off, no better than no change), and oxynitrides, the interface's own dipole and the other properties are unchecked.", "properties": {"barrier for holes": {"bar": "missed, with an error in a change of 0.63 eV, where 0.5 was allowed and predicting no change gives 1.03", "least_change_taken_as_resolved": "0.65 eV"}}, "failed": {"barrier for electrons": "an error in a change of 1.63 eV, against a bar of 0.50 and 1.60 for predicting no change"}}, "known_limit": "Against 12 measured cases on GaN and SiC, ten of this method's conduction edges were within about 0.8 eV, as often high as low. MgO's was about 3 eV too low, and that of an oxide of Al and Ti 1.5 eV too high. So a change in the barrier for electrons between insulators was no better than predicting none.", "caveats": ["By our own rule, a cell is partly crystallised if its cations' strongest Bragg peak is over half a perfect crystal's. Glassy ones have 0.15 to 0.4 of it, and some lie between.", "The hybrid's gaps of these glasses can miss those of real films by about 2 eV either way. Silica's is 9.9 eV against a measured 8.9 (Afanas'ev and Stesmans, 2000), and MgO's barriers on GaN are 2.3 eV for holes and 0.1 for electrons, against a measured 1.2 and 2.8 (Supardan and colleagues, 2019)."], "quench_ps": 13.8, "partly_crystallised": false, "density_g_cm3": 3.965, "optical_permittivity_zz": 2.941, "gap_ev": {"r2scan": 4.615, "hse06": 5.693, "dielectric_dependent_pbe0": 7.347, "dielectric_dependent_pbe0_with_vibrations": 6.929}, "cations": {"Al": {"anions_around": 4.667, "median_bond_angstrom": 1.818}, "Hf": {"anions_around": 6.2, "median_bond_angstrom": 2.107}}, "largest_force_left_ev_angstrom": 0.023, "structure_from_learned_potential": {"lattice_angstrom": [[11.058, 0.0, 0.0], [0.0, 11.058, 0.0], [0.0, 0.0, 11.058]], "sites_fractional": [["O", 0.6191, 0.8902, 0.0775], ["Al", 0.1024, 0.3148, 0.9248], ["Al", 0.6332, 0.975, 0.2164], ["Al", 0.3642, 0.014, 0.7875], ["Hf", 0.6183, 0.7698, 0.7472], ["O", 0.3747, 0.2842, 0.9387], ["O", 0.476, 0.4818, 0.349], ["O", 0.5968, 0.3538, 0.9542], ["O", 0.8051, 0.3289, 0.6483], ["Al", 0.8692, 0.1096, 0.3148], ["O", 0.3826, 0.8394, 0.0051], ["Al", 0.3566, 0.4365, 0.9867], ["O", 0.3473, 0.0519, 0.948], ["O", 0.4065, 0.4983, 0.5938], ["Al", 0.851, 0.154, 0.0867], ["Al", 0.4787, 0.9769, 0.0309], ["O", 0.1928, 0.334, 0.2715], ["Al", 0.8605, 0.6329, 0.9009], ["O", 0.1195, 0.3948, 0.6896], ["Al", 0.4299, 0.5765, 0.7325], ["O", 0.0027, 0.5782, 0.8281], ["O", 0.3714, 0.4478, 0.1444], ["O", 0.6074, 0.8498, 0.5781], ["O", 0.2568, 0.585, 0.7307], ["O", 0.9431, 0.5464, 0.5865], ["O", 0.9548, 0.1981, 0.2135], ["Al", 0.2461, 0.4697, 0.6078], ["O", 0.9779, 0.6519, 0.3831], ["Al", 0.1124, 0.9011, 0.6997], ["O", 0.3671, 0.198, 0.178], ["O", 0.2189, 0.6943, 0.9467], ["O", 0.7161, 0.697, 0.2147], ["Al", 0.8981, 0.6959, 0.6062], ["O", 0.3524, 0.716, 0.4171], ["O", 0.2046, 0.4427, 0.9314], ["O", 0.5676, 0.1252, 0.5516], ["O", 0.2301, 0.0008, 0.3015], ["O", 0.1171, 0.8966, 0.0417], ["Al", 0.5473, 0.5214, 0.5197], ["Al", 0.1144, 0.0139, 0.4232], ["O", 0.942, 0.7841, 0.2146], ["O", 0.6467, 0.9203, 0.3667], ["Al", 0.4202, 0.2144, 0.5671], ["Al", 0.9629, 0.8541, 0.0784], ["Al", 0.8992, 0.2652, 0.5351], ["O", 0.1294, 0.1834, 0.8269], ["Al", 0.8677, 0.2195, 0.7755], ["Al", 0.1597, 0.5754, 0.8566], ["Al", 0.1735, 0.3217, 0.4249], ["O", 0.9619, 0.1716, 0.6493], ["O", 0.6337, 0.6885, 0.9357], ["O", 0.011, 0.9615, 0.8106], ["O", 0.7424, 0.4746, 0.3051], ["Al", 0.9761, 0.4586, 0.7174], ["O", 0.7691, 0.4983, 0.8866], ["O", 0.987, 0.4593, 0.2749], ["Al", 0.9724, 0.8163, 0.3748], ["Al", 0.6115, 0.5756, 0.2704], ["O", 0.2774, 0.3082, 0.5621], ["O", 0.9051, 0.7821, 0.9468], ["O", 0.3342, 0.1186, 0.6746], ["O", 0.4402, 0.7316, 0.7713], ["Al", 0.6514, 0.2572, 0.6332], ["Al", 0.3082, 0.1798, 0.0371], ["O", 0.5863, 0.2982, 0.2428], ["Al", 0.3712, 0.0828, 0.302], ["Al", 0.5477, 0.9763, 0.4926], ["O", 0.4529, 0.5205, 0.8862], ["O", 0.7897, 0.3063, 0.075], ["O", 0.5725, 0.1056, 0.9475], ["O", 0.4041, 0.2192, 0.3959], ["Hf", 0.8778, 0.5991, 0.2302], ["O", 0.0168, 0.3685, 0.0496], ["Al", 0.6818, 0.7832, 0.4483], ["O", 0.1366, 0.0062, 0.5911], ["Al", 0.6145, 0.5209, 0.9373], ["Al", 0.8922, 0.8507, 0.8], ["O", 0.6239, 0.5145, 0.1042], ["Hf", 0.35, 0.6081, 0.2826], ["Hf", 0.0588, 0.0574, 0.9559], ["O", 0.6197, 0.6386, 0.4287], ["O", 0.0115, 0.3526, 0.4737], ["Al", 0.6869, 0.3362, 0.3664], ["O", 0.0031, 0.7908, 0.6772], ["Al", 0.6113, 0.7301, 0.0926], ["Al", 0.5169, 0.2486, 0.8734], ["O", 0.5132, 0.9515, 0.7839], ["Al", 0.2384, 0.8012, 0.0718], ["O", 0.7996, 0.2204, 0.4147], ["Al", 0.0505, 0.3302, 0.2005], ["O", 0.7506, 0.0834, 0.2057], ["O", 0.2477, 0.7522, 0.2173], ["O", 0.1851, 0.4966, 0.4579], ["O", 0.9541, 0.9909, 0.3769], ["Al", 0.8761, 0.4145, 0.9871], ["O", 0.8978, 0.1537, 0.9253], ["O", 0.9463, 0.3532, 0.8399], ["Al", 0.2775, 0.8492, 0.3648], ["O", 0.9239, 0.0053, 0.0743], ["O", 0.5111, 0.2779, 0.7138], ["O", 0.7446, 0.9139, 0.8022], ["O", 0.8934, 0.5688, 0.0533], ["Al", 0.4165, 0.3292, 0.2629], ["O", 0.1238, 0.8461, 0.4242], ["O", 0.6169, 0.3687, 0.5086], ["Al", 0.0226, 0.5097, 0.4361], ["O", 0.589, 0.5988, 0.6718], ["O", 0.1306, 0.1697, 0.4527], ["Al", 0.6439, 0.356, 0.1066], ["O", 0.2541, 0.8932, 0.7794], ["O", 0.4056, 0.9645, 0.4253], ["O", 0.8076, 0.707, 0.745], ["Al", 0.3285, 0.7789, 0.8643], ["O", 0.492, 0.6778, 0.196], ["Hf", 0.1528, 0.1857, 0.6444], ["Al", 0.6473, 0.0345, 0.8232], ["O", 0.1524, 0.1942, 0.0425], ["O", 0.4783, 0.0106, 0.1934], ["O", 0.8371, 0.7863, 0.4863], ["O", 0.7159, 0.1597, 0.755]]}, "structure_after_r2scan": {"lattice_angstrom": [[11.06, -0.239, -0.062], [-0.239, 11.263, -0.099], [-0.062, -0.099, 10.743]], "sites_fractional": [["O", 0.6112, 0.8888, 0.0727], ["Al", 0.1035, 0.3152, 0.9311], ["Al", 0.6286, 0.9879, 0.2051], ["Al", 0.366, 0.9986, 0.7768], ["Hf", 0.6257, 0.7767, 0.7251], ["O", 0.3757, 0.2836, 0.9376], ["O", 0.4627, 0.474, 0.3486], ["O", 0.604, 0.3418, 0.9551], ["O", 0.8151, 0.33, 0.6566], ["Al", 0.8713, 0.1112, 0.3175], ["O", 0.3737, 0.8381, 0.9877], ["Al", 0.3548, 0.4353, 0.982], ["O", 0.3381, 0.0497, 0.939], ["O", 0.4077, 0.4914, 0.6046], ["Al", 0.8614, 0.1569, 0.0869], ["Al", 0.4689, 0.9704, 0.0211], ["O", 0.1996, 0.3411, 0.2853], ["Al", 0.8393, 0.6382, 0.9148], ["O", 0.1068, 0.4677, 0.7017], ["Al", 0.4483, 0.5776, 0.7408], ["O", 0.9818, 0.5815, 0.8466], ["O", 0.3517, 0.4547, 0.1427], ["O", 0.6035, 0.8439, 0.557], ["O", 0.2784, 0.6104, 0.7422], ["O", 0.9142, 0.5395, 0.5855], ["O", 0.9593, 0.2075, 0.2222], ["Al", 0.2462, 0.4846, 0.6181], ["O", 0.9791, 0.6603, 0.4127], ["Al", 0.1158, 0.8882, 0.6866], ["O", 0.3656, 0.2063, 0.1796], ["O", 0.2031, 0.6882, 0.9413], ["O", 0.7127, 0.7021, 0.2366], ["Al", 0.8916, 0.6915, 0.5823], ["O", 0.3517, 0.7302, 0.4182], ["O", 0.2082, 0.4402, 0.9173], ["O", 0.5714, 0.1247, 0.5436], ["O", 0.2311, 0.0087, 0.2915], ["O", 0.1184, 0.8969, 0.0414], ["Al", 0.5464, 0.5138, 0.5222], ["Al", 0.1151, 0.0173, 0.4097], ["O", 0.9436, 0.7783, 0.2176], ["O", 0.6418, 0.9239, 0.3515], ["Al", 0.4253, 0.2073, 0.5724], ["Al", 0.9648, 0.8567, 0.083], ["Al", 0.9066, 0.2657, 0.5404], ["O", 0.1304, 0.1905, 0.8265], ["Al", 0.8727, 0.2171, 0.7803], ["Al", 0.1446, 0.5652, 0.8407], ["Al", 0.1715, 0.3238, 0.4431], ["O", 0.9624, 0.1684, 0.6506], ["O", 0.6687, 0.6706, 0.9566], ["O", 0.0221, 0.9545, 0.8031], ["O", 0.745, 0.4775, 0.3197], ["Al", 0.9438, 0.4676, 0.7274], ["O", 0.773, 0.4881, 0.8813], ["O", 0.994, 0.4715, 0.287], ["Al", 0.9692, 0.8222, 0.3779], ["Al", 0.6053, 0.5617, 0.2701], ["O", 0.2542, 0.315, 0.5901], ["O", 0.8996, 0.7874, 0.9486], ["O", 0.3348, 0.1097, 0.6711], ["O", 0.4659, 0.7291, 0.7942], ["Al", 0.6567, 0.2557, 0.6339], ["Al", 0.308, 0.1779, 0.033], ["O", 0.6037, 0.2809, 0.2491], ["Al", 0.3732, 0.0916, 0.3], ["Al", 0.5507, 0.9747, 0.4838], ["O", 0.4661, 0.5129, 0.8913], ["O", 0.8014, 0.3045, 0.0713], ["O", 0.5664, 0.0984, 0.9422], ["O", 0.3865, 0.225, 0.4085], ["Hf", 0.876, 0.5992, 0.2475], ["O", 0.0277, 0.3811, 0.0587], ["Al", 0.6751, 0.7776, 0.4122], ["O", 0.1369, 0.999, 0.5819], ["Al", 0.6236, 0.5071, 0.9469], ["Al", 0.8941, 0.8455, 0.7933], ["O", 0.6258, 0.4942, 0.1162], ["Hf", 0.349, 0.6168, 0.2852], ["Hf", 0.065, 0.0537, 0.9563], ["O", 0.6055, 0.6325, 0.4266], ["O", 0.0183, 0.3584, 0.4855], ["Al", 0.6935, 0.3336, 0.3723], ["O", 0.0019, 0.7825, 0.6628], ["Al", 0.6181, 0.7343, 0.0997], ["Al", 0.5146, 0.2405, 0.8745], ["O", 0.5166, 0.9527, 0.764], ["Al", 0.2338, 0.7977, 0.0589], ["O", 0.8032, 0.2199, 0.4208], ["Al", 0.0526, 0.3419, 0.2123], ["O", 0.7557, 0.0862, 0.1987], ["O", 0.2544, 0.7549, 0.2102], ["O", 0.1907, 0.5065, 0.4635], ["O", 0.9526, 0.9918, 0.3724], ["Al", 0.8861, 0.4211, 0.9895], ["O", 0.9067, 0.1459, 0.9251], ["O", 0.9539, 0.3499, 0.8453], ["Al", 0.279, 0.8573, 0.3563], ["O", 0.9355, 0.008, 0.0834], ["O", 0.5139, 0.2705, 0.7123], ["O", 0.7493, 0.9177, 0.7969], ["O", 0.8818, 0.5676, 0.0685], ["Al", 0.3716, 0.3422, 0.2678], ["O", 0.1247, 0.8532, 0.4108], ["O", 0.6206, 0.3681, 0.5148], ["Al", 0.0263, 0.5155, 0.4538], ["O", 0.5955, 0.5981, 0.6687], ["O", 0.1215, 0.1711, 0.4504], ["Al", 0.6531, 0.3392, 0.1112], ["O", 0.2611, 0.8734, 0.7561], ["O", 0.4059, 0.9708, 0.4173], ["O", 0.8032, 0.7131, 0.7325], ["Al", 0.3191, 0.7512, 0.8416], ["O", 0.4952, 0.6689, 0.1898], ["Hf", 0.1535, 0.1658, 0.6453], ["Al", 0.6498, 0.0325, 0.818], ["O", 0.1529, 0.1964, 0.0464], ["O", 0.4746, 0.0207, 0.1827], ["O", 0.8261, 0.7913, 0.4713], ["O", 0.7192, 0.1593, 0.7544]]}, "run_times": ["r²SCAN and HSE06 on the channel's crystal in our DFT code (8 atoms): 8 s on 16 vCPUs (Intel Xeon).", "melt and quench of the insulator on the channel with PET-MAD, 10 runs (292 atoms): 926 to 2,354 s each on 16 vCPUs (AMD EPYC, Intel Xeon).", "r²SCAN relaxation of the stack in our DFT code, 10 runs (388 atoms): 175 to 316 s each on 16 vCPUs (AMD EPYC, Intel Xeon).", "melt, quench and vibrations of the glass with PET-MAD, on its energy's gradient, 6 runs (120 atoms): 5,559 to 5,728 s each on 4 vCPUs (AMD EPYC).", "r²SCAN relaxation of the glass in our DFT code, 6 runs (120 atoms): 136 to 316 s each on 16 vCPUs (AMD EPYC, Intel Xeon).", "levels of the glass in our DFT code, once with HSE06 and twice with dielectric-dependent PBE0, 6 runs (120 atoms): 265 to 451 s each on 16 vCPUs (AMD EPYC, Intel Xeon)."]}